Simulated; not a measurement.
{"formula": "CoRhIr2", "space_group": "I-4m2", "property": "band gap", "method": {"name": "HSE06, without phonons or spin–orbit coupling", "program": "dft", "known_error": "In our tests HSE06 closed several narrow gaps, of up to 0.3 eV, and an optical one of 0.75 eV. A zero can also be false where the real crystal has a lower symmetry."}, "notes": ["The remaining notes are on the crystal's structure and ground state.", "r²SCAN puts the magnetic metals Cr, Fe and Co too low in energy beside many of their compounds, so one that has been made can seem unstable, most of all where that element is among its competing phases.", "r²SCAN can give a metal moments that are too large, or that the real one lacks, and can choose the wrong order."], "caution": "The crystal's structure or ground state is in some doubt; see the notes after the results.", "structure": {"cell": {"a": 3.782, "c": 7.491}, "sites": [["Co", "2a", 0, 0, 0], ["Rh", "2c", 0, 0.5, 0.25], ["Ir", "2b", 0, 0, 0.5], ["Ir", "2d", 0, 0.5, 0.75]], "relaxed_in": "r²SCAN", "starting_structure": "a calculated one from the Alexandria database"}, "values": {"band_gap_eV": 0.0}, "ground_state": {"method": "r²SCAN", "program": "dft", "energy_above_hull_meV_per_atom": 22, "band_gap_eV": 0.0, "band_gap_with_spin_orbit_eV": 0.0, "magnetic_order": "antiferromagnetic", "kind_of_order_is_decided_in_this_method": false}, "notes_on_the_results": {"notes": ["HSE06's result is from a start with a U on the d or f orbitals (but none in the result), which ends 4 meV per atom below the usual start, with no atom moved.", "The remaining notes are on the crystal's structure and ground state.", "The magnetic order is undecided, since the lowest states are too close to rank with confidence.", "In its magnetic order, a distortion shifts atoms by up to 0.02 Å, which is averaged out in the structure that is given."]}, "run_times": {"this_property": ["HSE06 single point with band energies, 2 runs (16 atoms, 98 k-points, bands at 14 k-points, spin-polarised): 6.0 to 8.2 min each on 16 vCPUs (AMD EPYC).", "HSE06 single point (16 atoms, 98 k-points, spin-polarised): 6.6 min on 16 vCPUs (AMD EPYC).", "Together these used 5.5 vCPU-hours."]}}